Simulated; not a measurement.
{"formula": "CeFe4P12", "space_group": "Im-3", "property": "the elastic constants, and the bulk, shear and Young's moduli", "method": {"name": "small strains, starting from the crystal as relaxed in optB86b-vdW", "program": "VASP 6.6.1", "run_in": "optB86b-vdW", "as_run": ["VASP strained the relaxed crystal, in optB86b-vdW."], "in_general": "The cell is strained slightly along each independent direction, its atoms are relaxed, and the elastic constants are read from the stresses, in the ground state's own method and magnetic order. The moduli are Hill's means for a dense polycrystal at 0 K. They say how a perfect crystal gives at first, and nothing of when it yields or breaks. Our DFT code, VASP or ABINIT gives the forces and stresses, and our own scripts fit the constants to them. Outside our DFT code they also relax the atoms, and they correct VASP's stress for its cutoff."}, "notes": ["VASP strained the relaxed crystal, in optB86b-vdW."], "values": {"bulk_modulus_in_GPa": 164, "shear_modulus_in_GPa": 136, "Young's_modulus_in_GPa": 320}, "structure": {"cell": {"a": 7.769}, "sites": [["Ce", "2a", 0, 0, 0], ["Fe", "8c", 0.25, 0.25, 0.25], ["P", "24g", 0, 0.1518, 0.3504]], "relaxed_in": "optB86b-vdW", "starting_structure": "a calculated one from the Materials Project"}, "notes_on_the_results": {"notes": ["Elastic constants in GPa (atoms relaxed under strains of about 1%): C₁₁ = 361, C₁₂ = 65.4, C₄₄ = 129.", "A polycrystal, by Hill's mean: bulk modulus 164 GPa, shear modulus 136 GPa, Young's modulus 320 GPa, Poisson's ratio 0.17."]}, "run_times": {"this_calculation": ["The learned potential PET-OMat, finite-difference Hessian to precondition DFT's relaxation, 2 runs (17 atoms): 8 s each on 4 vCPUs (Intel Xeon).", "VASP, optB86b-vdW relaxation in a fixed cell for the elastic constants, 2 runs (17 atoms, 9×9×9 k-mesh, 3 steps): 40 to 76 min each on 32 vCPUs.", "Together these used 62 vCPU-hours."]}}